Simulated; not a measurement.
{"step": "Ti(N(CH3)2)4* + H* → Ti(N(CH3)2)3* + HN(CH3)2*", "face": "TiSi(210)", "about": "Part of a network of reactions for the thermal atomic layer deposition of TiSi on itself. The slab was cut from the crystal at rev-vdW-DF2's lattice (a = 6.520, b = 3.632, c = 4.994 Å), and is 8.2 Å thick, with its lowest 56% of atoms held and Si outermost. In rev-vdW-DF2 it had the lowest surface energy of 38 endings of 9 low-index faces that aren't polar, each in its smallest cell, at chemical potentials midway between those of the film's equilibria with its two neighbouring solids. In rev-vdW-DF2's tests of this slab with Cl, CO and an adatom, a finer k-mesh than the energies' moved an energy of adsorption by up to 0.005 eV (0.3%), a wider cell (where the site was the same) by 0.006 eV (0.4%), and more held layers by 0.03 eV (1.6%), where the percentages are of those energies' mean size.", "method": "Plane-wave PAW DFT in our DFT code. rev-vdW-DF2 made the structures and vibrations, from starts that learned potentials proposed, and r²SCAN+rVV10, optB88-vdW and RPBE are single points on those structures. optB88-vdW is close kin to rev-vdW-DF2, so their agreement shows little, and RPBE has no dispersion, so it binds large fragments too weakly. A star marks what is adsorbed. Each fragment is alone in its cell on a clean face, where a film that grows is crowded and rough. Energies are electronic, with no zero-point energy unless they say so. The slab is Ti64Si64, with its lowest 72 atoms held, in a cell of 1.95 nm² by 27.5 Å, with a dipole correction. Its k-mesh is 2×2 shifted for structures and 2×2 shifted for energies, which are extrapolated from a Gaussian smearing of 0.2 eV. Each energy had a search for lower electronic states. rev-vdW-DF2's also tested for a magnet, and the other methods have spin only where it found one. Wavenumbers are with the slab held still, so by the reduced mass the stretch of a bond to one of its atoms is too low, by up to about half where that atom is much the lighter. Reactants and products are each at their lowest found, and apart, from runs that aren't among those timed here. For a metal complex that any cycle doses, a whole silane, H2, O2, O3 and N2O, that is only among the forms in which it lands from the gas. Atoms count as bonded within 1.22 times the sum of their covalent radii plus 0.1 Å, and hollows of different stacking aren't told apart.", "search": "The learned potential PET-MAD began 18 scans and 40 guesses with the bonds half made, and refined the lowest, which it also tried at 24 other places. Another learned potential climbed from 32 copies of the lowest tops. DFT tried 3 of the lowest paths, and a lower one may exist. Moves between sites and conformers are taken to be faster than the step. One calculator jumped between all these structures, which is the likely cause of any warning on its trajectory's energy.", "known_errors": ["Against 15 barriers of small molecules on Ru, Rh, Ir and NiAl, derived from measurements (three are those of functionals that match molecular beams, one of them RPBE), the mean absolute error was 0.41 eV (46% of the mean size) in rev-vdW-DF2, 0.50 (55%) in r²SCAN+rVV10, 0.35 (39%) in optB88-vdW and 0.16 (18%) in RPBE. On average rev-vdW-DF2 put the 7 from the gas 0.56 eV (77%) too low, the 5 splittings on the surface 0.29 eV (31%) too low and the 3 recombinations 0.28 eV (22%) too high. In rev-vdW-DF2, 29 differences between them of over 0.2 eV (0.87 on average) were 58% off, and 86% had the right sign. So rev-vdW-DF2 missed our pass mark (0.2 eV and 25%, with differences under 50% off and 85% right in sign). RPBE met it. Trends between faces are barely tested. No measured case had a halogen, a precursor or a large ligand, or was on Mo or a silicide.", "In all 26 whole reactions that were checked against tabulated enthalpies (of metal halides, carbonyls and RuO₄), all four methods put the way from the gaseous precursor to the film too far uphill, by a mean 1.6 to 1.9 eV a molecule (47% to 57% of the mean size). Their spread doesn't show this error, and how it's shared among the steps is unknown.", "A random 162 steps were searched again on PET-MAD alone, about three times as hard and from another seed. In rev-vdW-DF2 its top was over 0.1 eV lower (about 14% of a typical barrier) in 24, and that much higher in 11. Only 10 of the lower ones were converged saddles that lead to the products, and those were at most 0.5 eV lower.", "As a test of the program alone, VASP made r²SCAN+rVV10 single points on the same structures for 1099 steps of smaller fragments without spin. Its barriers differed from our DFT code's by a mean 0.004 eV (0.6% of their mean size), and by at most 0.03."], "outcome": "The top is a saddle that was converged on DFT's forces, with a negative curvature along its mode. DFT relaxations from its two sides gave the structures before and after it. Those could stop at 0.05 eV/Å, so either may be a shelf and no true minimum.", "top_above_the_reactants_eV": {"rev-vdW-DF2": 0.65, "r²SCAN+rVV10": 0.75, "optB88-vdW": 0.73, "RPBE": 0.51, "range": "0.24 eV, 36% of their mean size (0.10 eV without RPBE)"}, "reaction_energy_eV": {"rev-vdW-DF2": -1.27, "r²SCAN+rVV10": -1.31, "optB88-vdW": -1.16, "RPBE": -1.39, "range": "0.23 eV, 18% of their mean size (0.15 eV without RPBE)", "signs": "agree"}, "rates": {"about": "By transition-state theory, at kT/h over the highest in free energy of the top and the two sides, with no tunnelling, diffusion or count of equivalent paths. Where two fragments meet, a constant is per site, and is to be multiplied by both coverages. The adsorbate's atoms vibrate harmonically on a rigid slab, with imaginary modes and those under 50 cm⁻¹ raised to that, which understates the entropy of what is loosely bound.", "°C": [200, 300, 400], "forward": {"rev-vdW-DF2_zero_point_change_to_the_top_eV": -0.04, "rev-vdW-DF2_prefactor_over_the_top_at_300_°C_per_s": "1.1e+13", "log10_rate_constant_per_s": {"rev-vdW-DF2": [6.4, 7.6, 8.5], "r²SCAN+rVV10": [5.4, 6.8, 7.8], "optB88-vdW": [5.6, 6.9, 7.9], "RPBE": [8.0, 8.9, 9.6], "range": [2.6, 2.1, 1.8], "range_without_RPBE": [1.0, 0.8, 0.7]}}, "backward": {"rev-vdW-DF2_zero_point_change_to_the_top_eV": -0.21, "rev-vdW-DF2_prefactor_over_the_top_at_300_°C_per_s": "1.2e+13", "log10_rate_constant_per_s": {"rev-vdW-DF2": [-5.2, -2.0, 0.3], "r²SCAN+rVV10": [-6.7, -3.2, -0.7], "optB88-vdW": [-4.9, -1.7, 0.5], "RPBE": [-5.0, -1.8, 0.5], "range": [1.8, 1.5, 1.2], "range_without_RPBE": [1.8, 1.5, 1.2]}}}, "in_rev-vdW-DF2": {"apart": {"Ti(N(CH3)2)4*": "Ti to 1 Si; N to 1 Ti (×2)", "H*": "H to 1 Si and 2 Ti", "Ti(N(CH3)2)3*": "Ti to 2 Si and 2 Ti; N to 1 Ti (×2)", "HN(CH3)2*": "N to 1 Ti"}, "along_the_path": {"before": {"eV_against_the_top_on_the_structures_mesh": -0.57, "parting_Ti1–N15_Å": 2.37, "forming_N15–H38_Å": 2.6, "bonded": "Ti to 1 Si; N to 1 Ti (×2); H to 1 Si and 2 Ti"}, "top": {"eV_against_the_top_on_the_structures_mesh": 0.0, "parting_Ti1–N15_Å": 3.82, "forming_N15–H38_Å": 1.49, "bonded": "Ti to 1 Si and 1 Ti; N to 1 Ti (×2); H to 1 Ti"}, "after": {"eV_against_the_top_on_the_structures_mesh": -0.89, "parting_Ti1–N15_Å": 4.09, "forming_N15–H38_Å": 1.03, "bonded": "Ti to 1 Si and 1 Ti; N to 1 Ti (×2)"}}, "at_the_top": {"bonds_to_the_slab_Å": {"Ti1–Si(s)": [2.55], "Ti1–Ti(s)": [3.15], "N15–Ti(s)": [2.08], "N24–Ti(s)": [2.25], "H38–Ti(s)": [1.86]}, "own_bonds_Å": {"Ti1–N6": 1.91, "C2–N6": 1.46, "N6–C7": 1.45, "C11–N15": 1.46, "N15–C16": 1.46, "Ti1–N24": 2.06, "C20–N24": 1.48, "N24–C25": 1.48, "Ti1–N33": 1.92, "C29–N33": 1.46, "N33–C34": 1.45}, "bader_charge_e": -0.22, "bader_charges_e": {"Ti1": 1.76, "C2": 0.32, "N6": -1.13, "C7": 0.34, "C11": 0.31, "N15": -1.02, "C16": 0.32, "C20": 0.29, "N24": -1.17, "C25": 0.29, "C29": 0.32, "N33": -1.1, "C34": 0.34}, "work_function_eV": {"clean": 4.58, "with_it": 3.62}, "d_band_centre_of_the_bonded_atoms_when_clean_eV": 0.99, "largest_move_of_a_slab_atom_Å": 0.31, "wavenumbers_cm-1": "1152i 28 57 64 66 87 91 98 105 111 133 138 151 162 170 191 196 203 207 222 225 236 244 262 270 278 290 297 313 332 335 351 360 375 385 419 498 506 555 575 695 884 910 928 940 1005 1013 1031 1038 1047 1051 1056 1058 1080 1094 1095 1103 1109 1117 1128 1134 1191 1195 1225 1232 1370 1372 1376 1381 1392 1397 1400 1401 1404 1407 1409 1414 1415 1420 1424 1425 1430 1434 1436 1438 1441 1447 1451 1454 1457 2801 2856 2859 2860 2868 2870 2873 2878 2882 2888 2903 2909 2912 2932 2941 2950 2977 2987 3007 3008 3008 3022 3024 3027", "structure_Å": "Ti1 0.00 0.00 2.27; C2 -1.89 1.23 3.99; H3 -0.92 1.64 4.28; H4 -2.36 0.81 4.91; H5 -2.53 2.07 3.64; N6 -1.76 0.21 2.97; C7 -3.00 -0.51 2.77; H8 -2.87 -1.33 2.06; H9 -3.38 -0.91 3.72; H10 -3.79 0.17 2.35; C11 0.18 -4.00 2.42; H12 1.00 -3.52 1.87; H13 0.33 -5.10 2.36; H14 0.23 -3.70 3.48; N15 -1.12 -3.63 1.86; C16 -2.16 -3.95 2.84; H17 -3.16 -3.79 2.43; H18 -2.08 -5.00 3.18; H19 -2.04 -3.30 3.72; C20 2.43 1.64 2.73; H21 2.29 1.48 3.82; H22 2.98 2.59 2.59; H23 3.06 0.84 2.33; N24 1.13 1.70 2.04; C25 0.46 2.95 2.49; H26 0.99 3.83 2.08; H27 -0.58 2.99 2.14; H28 0.48 3.02 3.59; C29 2.30 -1.50 3.40; H30 3.02 -0.98 4.06; H31 2.62 -1.36 2.35; H32 2.36 -2.58 3.62; N33 0.94 -1.00 3.60; C34 0.49 -1.27 4.95; H35 1.13 -0.76 5.70; H36 -0.55 -0.93 5.09; H37 0.53 -2.35 5.18; H38 -1.39 -4.62 0.77; Ti(s) 1.28 1.50 -0.20; Si(s) 0.43 -1.04 -0.03; Ti(s) -1.28 -3.00 -0.12"}}, "notes": ["Whatever has over nine atoms other than H is in a wider cell than the rest. Each energy is taken against its own cell's clean slab."], "run_times": ["a search for a fragment's poses with the learned potential PET-MAD (165 atoms): 2,259 s on 16 vCPUs (AMD EPYC).", "a search for a step's saddles with the learned potential PET-MAD (166 atoms): 5,467 s on 16 vCPUs (Intel Xeon).", "rev-vdW-DF2 search for a saddle and its ends in our DFT code, with the learned potential PET-MAD choosing the steps (166 atoms): 3,207 s on 16 vCPUs (AMD EPYC).", "rev-vdW-DF2 relaxation of a slab in our DFT code (128 atoms): 98 s on 16 vCPUs (AMD EPYC).", "rev-vdW-DF2 single point on a slab in our DFT code, with a search for lower electronic states, 3 runs (128 to 166 atoms): 168 to 450 s each on 16 vCPUs (AMD EPYC, Intel Xeon).", "r²SCAN+rVV10 single point on a slab in our DFT code, with a search for lower electronic states, 2 runs (128 to 166 atoms): 312 to 363 s each on 16 vCPUs (Intel Xeon).", "optB88-vdW single point on a slab in our DFT code, with a search for lower electronic states, 2 runs (128 to 166 atoms): 148 to 154 s each on 16 vCPUs (Intel Xeon).", "RPBE single point on a slab in our DFT code, with a search for lower electronic states, 2 runs (128 to 166 atoms): 49 to 77 s each on 16 vCPUs (AMD EPYC).", "searches for saddles and their ends with a learned potential, and not DFT (166 atoms): 23 s on one shared H100.", "rev-vdW-DF2 force constants of an adsorbate by finite differences in our DFT code, 7 runs (166 atoms): 1,215 to 3,989 s each on 16 vCPUs (AMD EPYC, Intel Xeon)."]}